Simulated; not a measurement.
{"formula": "C10H12CuN8S2", "space_group": "P2_1/c", "property": "band gap and magnetic moments under pressure", "method": {"name": "r²SCAN+rVV10, from cells of slightly less and more volume with the shape and atoms relaxed, at 0 K", "program": "dft", "known_error": "In our tests of r²SCAN on nine mostly stiff crystals without moments, the gap's dE/d ln V was on average 1.0 eV from the measured one and its dE/dP 7 meV per GPa, though a soft crystal's error per GPa can be many times that, and those tests say nothing of a magnet's slopes."}, "notes": ["Its molecules, chains or layers are only weakly bound to one another, so the modulus, and any slope per GPa, is rough.", "The remaining notes are on the crystal's structure and ground state.", "Without a U, the gap in r²SCAN+rVV10 of a compound with moments on an open d shell can be several times too narrow.", "r²SCAN+rVV10 can choose the wrong magnetic order, or give one to a crystal that really has none."], "caution": "Some of these results are doubtful; see the notes after them.", "values": {"gap_slope_with_pressure_meV_per_GPa": 12.8, "gap_slope_with_log_volume_eV": -0.19, "least_direct_gap_slope_with_log_volume_eV": -0.11, "log_moment_slope_with_log_volume": null, "hydrostatic_bulk_modulus_GPa": 14.7}, "structure": {"cell": {"a": 9.617, "b": 8.47, "c": 9.047, "beta": 108.9}, "sites": [["Cu", "2a", 0, 0, 0], ["C", "4e", 0.0614, 0.1253, 0.7157], ["C", "4e", 0.2327, 0.7462, 0.5978], ["C", "4e", 0.3057, 0.557, 0.4876], ["C", "4e", 0.4485, 0.0339, 0.424], ["C", "4e", 0.4698, 0.6003, 0.18], ["N", "4e", -0.0054, 0.0737, 0.7934], ["N", "4e", 0.1884, 0.6096, 0.525], ["N", "4e", 0.3708, 0.7278, 0.1033], ["N", "4e", 0.4197, 0.6526, 0.5339], ["H", "4e", 0.1681, 0.6756, 0.1437], ["H", "4e", 0.3082, 0.0526, 0.9278], ["H", "4e", 0.3739, 0.5574, 0.857], ["H", "4e", 0.3784, 0.1255, 0.4476], ["H", "4e", 0.4017, 0.5107, 0.2096], ["H", "4e", 0.4537, 0.1478, 0.2121], ["S", "4e", 0.1518, 0.1928, 0.6066]], "relaxed_in": "r²SCAN+rVV10", "starting_structure": "a measured one from the Crystallography Open Database"}, "ground_state": {"method": "r²SCAN+rVV10", "program": "dft", "energy_above_hull_meV_per_atom": 225, "band_gap_eV": 1.47, "magnetic_order": "ferromagnetic", "kind_of_order_is_decided_in_this_method": false}, "notes_on_the_results": {"notes": ["With 2% less and more volume (steps of 0.02 in ln V), and the shape and atoms relaxed, in the same magnetic order, the pressure changes by +0.32 and −0.27 GPa, which is a bulk modulus of 14.7 GPa. Each 1% of volume changes a by 0.07%, b by 0.23% and c by 0.57%, and the angles too.", "The r²SCAN+rVV10 gap changes by +3 meV when squeezed and by −5 meV when stretched, so dE/d ln V is −0.19 eV and dE/dP is 12.8 meV per GPa.", "The least direct gap changes by +1 meV when squeezed and by −3 meV when stretched, so its dE/d ln V is −0.11 eV and its dE/dP is 7.7 meV per GPa. The two sides differ, so that slope is rough.", "The moments are too weak for a slope, at 0.035 μB per atom. From the squeezed cell to the stretched one, the integral of the spin density's size is 0.035, 0.035 and 0.036 μB per atom.", "A slope of under 1 eV in the volume is within the method's error, so even its sign is unsure.", "The remaining notes are on the crystal's structure and ground state.", "Its volume ends 6% smaller than in the measured structure from which it began. The calculation leaves out thermal and zero-point expansion.", "The magnetic order is undecided, since the lowest states are too close to rank with confidence."]}, "run_times": {"this_property": ["r²SCAN+rVV10 relaxation in a fixed cell, 9 runs (66 atoms, 60 k-points, spin-polarised): from 63 s (1 step) to 4.6 min (9 steps) on 16 vCPUs, summing to 22 min.", "r²SCAN+rVV10 single point with band energies, 3 runs (66 atoms, 60 k-points, spin-polarised): from 49 s (bands at 44 k-points) to 96 s (bands at 45 k-points) on 16 vCPUs, summing to 3.6 min.", "Together these used 6.7 vCPU-hours."]}}